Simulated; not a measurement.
{"formula": "Sr2CuAtO6", "space_group": "C2/m", "property": "band gap", "method": {"name": "HSE06, without phonons or spin–orbit coupling", "program": "dft", "known_error": "In our tests HSE06 left no gap in two magnets that are measured to have one of about 1 eV or more."}, "notes": ["The calculation keeps the crystal's symmetry, so it could miss a gap that needs orbitals or charges to order, or atoms to pair.", "The remaining notes are on the crystal's structure and ground state.", "Nearly all the compounds of At from which the hull is built are copies of like elements' compounds, so a missing competing phase is likelier than usual.", "Spin–orbit coupling, left out unless a result names it, is strong in At. In our r²SCAN tests it raised four astatides' formation energies by 0.2 eV per At atom, lowered KAtF₄'s by as much, and narrowed the astatides' gaps by up to 0.9 eV.", "Without a U, r²SCAN can turn an insulating oxide or halide with moments into a metal.", "r²SCAN can give a metal moments that are too large, or that the real one lacks, and can choose the wrong order."], "caution": "The crystal's structure or ground state is in some doubt; see the notes after the results.", "values": {"band_gap_eV": 0.0, "sizes_of_the_largest_moments_within_atomic_spheres_μB": {"Cu": 0.77}}, "structure": {"cell": {"a": 9.935, "b": 5.71, "c": 5.764, "beta": 125.1}, "sites": [["Sr", "4i", 0.2518, 0, 0.7591], ["Cu", "2a", 0, 0, 0], ["At", "2d", 0, 0.5, 0.5], ["O", "4i", 0.2468, 0, 0.3121], ["O", "8j", 0.0363, 0.2455, 0.7912]], "relaxed_in": "r²SCAN", "starting_structure": "a guess, made by putting other elements into another crystal's structure, with its cell estimated from like compounds, by learned potentials and a fit to DFT's volumes"}, "ground_state": {"method": "r²SCAN", "program": "dft", "energy_above_hull_meV_per_atom": 11, "band_gap_eV": 0.0, "band_gap_with_spin_orbit_eV": 0.0, "magnetic_order": "antiferromagnetic"}, "notes_on_the_results": {"notes": ["The remaining notes are on the crystal's structure and ground state.", "The crystal's relaxation began in space group I4/m with 10 atoms in the primitive cell, and didn't keep that symmetry.", "Against the structure on which the magnetic orders were first compared, the lowest one's relaxation strains the crystal by up to 2.0% and shifts atoms by up to 0.29 Å."]}, "run_times": {"this_property": ["HSE06 single point with band energies, 2 runs (20 atoms, 60 k-points, bands at 14 k-points, spin-polarised): 4.3 to 11 min each on 16 vCPUs (Intel Xeon).", "PBEsol+U single point, 2 runs (20 atoms, 12 k-points, spin-polarised): 16 to 39 s each on 4 vCPUs (AMD EPYC).", "PBEsol+U single point (20 atoms, 12 k-points, spin-polarised): 34 s on 16 vCPUs (Intel Xeon).", "PBEsol+U search for the lowest filling of the orbitals (20 atoms, 12 k-points, spin-polarised, light settings): 77 s on 4 vCPUs (Intel Xeon).", "Together these used 4.3 vCPU-hours."]}}